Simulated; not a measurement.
{"formula": "CaMgCu2", "space_group": "Pnma", "property": "plasma frequency and Fermi velocity", "method": {"name": "r²SCAN", "program": "The DFT code and BoltzTraP2 26.3.1", "known_error": "In our tests on 28 metals, its plasma frequencies missed the measured ones by 13% in the median and were mostly too high, most of all in the magnets Fe and FeSn, at 1.7 and 2.6 times the measured."}, "notes": ["BoltzTraP2 interpolated the bands from 2065 irreducible k-points. The sums over the Fermi surface are at 300 K, without spin–orbit coupling. The plasma frequency is Drude's, unscreened. All electrons are taken to have one mean free path λ, which isn't calculated. Correlations that make electrons heavier are left out."], "values": {"plasma_frequency_eV": 4.16, "rms_fermi_velocity_1e5_m_per_s": 5.77, "resistivity_times_mean_free_path_1e-16_ohm_m2": 17.4, "lowest_plasma_frequency_eV": 2.73, "highest_plasma_frequency_eV": 5.22, "resistivity_times_mean_free_path_along_best_axis_1e-16_ohm_m2": 11.9, "resistivity_times_mean_free_path_along_worst_axis_1e-16_ohm_m2": 35.1}, "structure": {"cell": {"a": 7.161, "b": 4.3, "c": 9.996}, "sites": [["Ca", "4c", 0.1984, 0.25, 0.1765], ["Mg", "4c", 0.4546, 0.25, 0.8969], ["Cu", "4c", 0.0817, 0.25, 0.8804], ["Cu", "4c", 0.2934, 0.25, 0.4648]], "relaxed_in": "r²SCAN", "starting_structure": "a calculated one from the Alexandria database"}, "ground_state": {"method": "r²SCAN", "program": "dft", "energy_above_hull_meV_per_atom": 52, "magnetic_order": "none"}, "notes_on_the_results": {"notes": ["The plasma frequency is 5.22 eV along b, 4.14 along a and 2.73 along c, with a root mean square of 4.16. On their own k-mesh, these sums have 0.38 states per eV and atom at the Fermi level.", "The resistivity times λ is 11.9 × 10⁻¹⁶ Ω m² along b, 16.8 along a and 35.1 along c, with a harmonic mean of 17.4."]}, "run_times": {"this_property": ["r²SCAN single point with band energies, 12 runs (16 atoms, 144 k-points): from 12 s (bands at 54 k-points) to 89 s (bands at 688 k-points) on 16 vCPUs, summing to 7.5 min.", "BoltzTraP2, band interpolation and Boltzmann transport, 5 runs (16 atoms, 10 bands): from 3 s (54 irreducible k-points) to 30 s (2,065 irreducible k-points) on 4 vCPUs (AMD EPYC), summing to 51 s.", "Together these used 2.0 vCPU-hours."]}}